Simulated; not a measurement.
{"formula": "Sc2Ru", "space_group": "I4/mmm", "property": "Mössbauer parameters", "of": {"nucleus": "99Ru"}, "method": {"name": "r²SCAN", "program": "dft", "known_error": "In our tests its isomer shifts missed 11 measured ones by 0.06 mm/s on average, of a range of 1.9."}, "notes": ["The parameters are for atoms at rest. Velocities are for the γ ray of 89.4 keV. The coupling is eQVzz, for the excited level's tabulated quadrupole moment Q of +231 mb (Stone, IAEA, INDC(NDS)-0833, 2021).", "The isomer shift is against Ru metal, from the density at the nucleus by a straight line that is fitted to the measured shifts of 11 sites. Four of those are complex ions, which we calculated in salts of our own choice. We haven't compared this nucleus's calculated couplings with measured ones."], "caution": "The crystal's structure or ground state is in some doubt; see the notes after the results.", "values": {"sites": {"Ru": {"isomer_shift_mm_per_s": 0.0, "quadrupole_coupling_mm_per_s": 0.38, "Vzz_1e21_V_per_m2": 4.96, "asymmetry": 0, "Vzz_axis": "along c"}}}, "structure": {"cell": {"a": 3.236, "c": 11.366}, "sites": [["Sc", "4e", 0, 0, 0.367], ["Ru", "2a", 0, 0, 0]], "relaxed_in": "r²SCAN", "starting_structure": "a calculated one, made by putting other elements into a structure from the Materials Project or the Crystallography Open Database and relaxing it with the learned potential PET-OMat"}, "ground_state": {"method": "r²SCAN", "program": "dft", "energy_above_hull_meV_per_atom": 0, "magnetic_order": "none"}, "notes_on_the_results": {"notes": ["By Löwdin's projections, Ru's d orbitals hold 7.56 electrons, and dxy + dx²−y² − (dxz + dyz)/2 − dz² is −0.09, with z along the axis of Vzz. These counts move charge from anions to cations, so they compare only between sites with like neighbours, and to about 0.03 electron. A positive imbalance makes Vzz more positive, but uneven p orbitals, which aren't counted, often outweigh it.", "The remaining notes are on the crystal's structure and ground state.", "The ground state's bands, in r²SCAN, touch or overlap only slightly, and that functional can close a real gap."]}, "run_times": {"this_property": ["r²SCAN single point with electric field gradients (3 atoms, 18,000 k-points): 13 s on 16 vCPUs (AMD EPYC).", "r²SCAN single point with electric field gradients (3 atoms, 6,561 k-points): 18 s on 4 vCPUs (AMD EPYC).", "r²SCAN single point (3 atoms, 3,888 k-points): 17 s on 4 vCPUs (AMD EPYC).", "Together these used 5.8 vCPU-minutes."]}}